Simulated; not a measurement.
{"title": "SF₄ replacing NH₂ on (*N)₂(*NH)Si(NH₂), on β-Si₃N₄(0001) with 6.0 NH₂ and 6.0 NH per nm²", "sort": "exchange of an end group", "process": "chemical etching, by neutral molecules or atoms in a vacuum, with no ions, light or solvent", "equation": "(*N)₂(*NH)Si(NH₂) + SF₄(g) → (*N)₂(*NH)SiF + SF₃(NH₂)(g)", "notation": "A star marks an atom that is bound to the rest of the solid, a dot a dangling bond, and (g) one molecule or atom in the gas.", "surface": "β-Si₃N₄(0001) with 6.0 NH₂ and 6.0 NH per nm².", "molecules": ["SF₄, sulfur tetrafluoride"], "series": [{"series": "A molecule breaks one of a surface atom's bonds (the proton's relay: none; the surface: β-Si₃N₄(0001) with 6.0 NH₂ and 6.0 NH per nm²; the site: 1; the bond: to NH₂; the atom's end groups: (NH₂); the atom's bonds to the solid: 3)", "what_changes": "the etchant", "here": "SF₄"}], "method": {"slab": "The slab was cut from the bulk crystal, with five atomic planes. Its lowest layers are held at the bulk's places, and their cut bonds are capped with H. Its top was annealed with the learned potential PET-MAD-S 1.6, and r²SCAN+rVV10 then chose among several forms. For this record DFT relaxed all but the 60 held atoms of the slab's 159 (Si₄₅N₆₉H₄₅), in a periodic cell of 13.16 by 13.16 Å at 120° (1.50 nm²) that is 25 Å high.", "dft": "Plane-wave PAW DFT, with a cutoff of 570 eV (around which the plane waves fade out), the Γ point alone, Gaussian smearing of 0.01 eV and a dipole correction. Each gas is one molecule in a box, at the same cutoff. Structures were converged on r²SCAN+rVV10's own forces, to 0.03 eV/Å unless a doubt says otherwise, by our optimiser, in which a learned potential only chooses the next point. Each energy is then a single point with a search for lower electronic states, magnetic ones included. The values in HSE06-D3(BJ), rev-vdW-DF2, RPBE and ωB97M-V are such single points on r²SCAN+rVV10's structures, and not those methods' own minima or saddles. RPBE has no dispersion term, so can put a state that dispersion binds, as it does a large adsorbed molecule, far too high.", "search": "Paths were searched with the potential PET-MAD (PET-MAD-S 1.6, learned from r²SCAN without spin), with D3(BJ) added. From 2 choices of reacting atoms it relaxed 154 poses with the bonds half made, tried to climb from 5 of them to saddles, and drove the bonds from 16 other starts, and found 18 paths, repeats included. 8 of the lowest paths were then tried in DFT. The record gives one that runs downhill from the gas if there is one, and otherwise the lowest, preferring those without side reactions. Each saddle has a negative curvature in DFT, and was followed down on both sides. A lower path, or another reaction altogether, may exist. Any barrier between the gas and the path's start wasn't searched for in DFT. Beside those counts, a second search from 33 new starts, with another learned potential, offered DFT two further paths. The path that is given came from it. The lowest product was also sought by a second search, from new starts.", "clusters": "A value “on a cluster” is the slab's in ωB97M-V, plus the named method's less ωB97M-V's on H8F4N4SSi, which is cut from each structure around the reacting atoms, with H on its 5 cut bonds. A gas is its own cluster. Those runs are the DFT code's, all-electron and scalar-relativistic, with the functionals in x2c-TZVPPall with added diffuse functions, and with no counterpoise correction. CCSD(T) is on restricted Hartree–Fock orbitals, with a frozen core and frozen natural orbitals, in x2c-TZVPPall, and MP2 adds the step to x2c-QZVPPall with diffuse functions, without extrapolating. Whatever the cluster leaves out, such as most of a molecule's binding by dispersion, stays the hybrid's. As a test of the cut, the change from r²SCAN+rVV10 to ωB97M-V in the barrier differs by 0.03 eV between cluster and slab, or 2% of that value.", "zero_point_terms": "They are harmonic, from the vibrations of 13 atoms at and around the reacting bonds, with all the others held.", "warnings": "The optimiser's points go through the program's interface for dynamics, which can warn of a trajectory's energy whenever the search jumps to an unrelated structure. A real change of electronic state at a given structure shows against its single point, and is then listed as a doubt."}, "known_errors": ["Where 17 saddles from the same search were set against experiments, mostly for small molecules on silicon and metals, r²SCAN+rVV10's energy from the gas was off by 0.38 eV on average (70% of their mean size), and too low in 16. Against seven measured activation energies of eliminations from silanes, halodisilanes and germanes in the gas, r²SCAN+rVV10 with zero-point terms was off by 0.18 eV on average (8%), and missed our mark on the changes between like reactions (0.28 eV off, or about 100% of their mean size). On those molecules ωB97M-V (7%) and CCSD(T) (5%) met our marks. The highest step of one atom's removal didn't predict the measured activation energies of eight whole etches of Si and SiO₂, and missed our mark. Three of those, all by halogens or their atoms, had a stage for which no path to a stable product was found, and the other five were off by 0.8 eV on average (about 80%).", "In a random 44 steps with a whole barrier, a harder search from another seed moved that by a mean 0.04 eV (3%), and lowered no highest saddle by over 0.05 eV, but in two it found only a barrier 0.3 or 0.5 eV (5 or 48%) higher. Of eight with a partial or stray path, it lowered one by 1.05 eV (75% of those barriers' mean). Of 11 with no barrier, it gave a saddle in one. ", "Energies are electronic ones, extrapolated to no smearing, with no zero-point, thermal or entropy terms and no spin–orbit coupling. They hold for this slab and coverage, and the slab's size wasn't varied for this case."], "doubts": ["The crystal's own narrow channels run straight through the slab, to its held back."], "reacting_bonds": {"mechanism_searched": "The reacting Si atom gains F, and the N atom from which it parts gains SF₃.", "site_and_mechanism": "directly", "bonds_to_form": ["Si85–F161", "N133–S160"], "bonds_to_break": ["F161–S160", "Si85–N133"]}, "outcome": "One saddle was found on the path.", "values": [{"quantity": "barrier", "definition": "The energy of the saddle less that of the adsorbed complex. The path itself starts 0.05 eV above the latter, and no barrier between those two was calculated.", "eV": {"r²SCAN+rVV10": 1.36, "CCSD(T) on a cluster": 1.43, "HSE06-D3(BJ)": 1.42, "rev-vdW-DF2": 1.39, "RPBE": 1.81, "ωB97M-V": 1.43}, "agreement": "The slab's 4 methods with dispersion span 0.07 eV, or 5% of r²SCAN+rVV10's value.", "zero_point_term_to_add_eV": {"r²SCAN+rVV10": -0.01}}, {"quantity": "saddle's energy from the gas", "definition": "The energy of the saddle less that of the reactants apart. It's negative where the saddle lies below the gas's level.", "eV": {"r²SCAN+rVV10": 0.69, "CCSD(T) on a cluster": 1.04, "HSE06-D3(BJ)": 0.88, "rev-vdW-DF2": 0.76, "RPBE": 1.73, "ωB97M-V": 0.97}, "agreement": "The slab's 4 methods with dispersion agree on the sign, and span 0.28 eV, or 41% of r²SCAN+rVV10's value. RPBE, without dispersion, has the same sign as r²SCAN+rVV10.", "zero_point_term_to_add_eV": {"r²SCAN+rVV10": 0.02}}, {"quantity": "reverse barrier", "definition": "The energy of the saddle less that of the path's end.", "eV": {"r²SCAN+rVV10": 2.96, "CCSD(T) on a cluster": 3.24, "HSE06-D3(BJ)": 3.07, "rev-vdW-DF2": 2.87, "RPBE": 3.34, "ωB97M-V": 3.12}, "agreement": "The slab's 4 methods with dispersion span 0.25 eV, or 8% of r²SCAN+rVV10's value.", "zero_point_term_to_add_eV": {"r²SCAN+rVV10": -0.01}}, {"quantity": "adsorption energy", "definition": "The energy of the adsorbed complex less that of the reactants apart. It's negative where the gas binds, before it reacts. Only places near the reacting sites were searched.", "eV": {"r²SCAN+rVV10": -0.67, "CCSD(T) on a cluster": -0.39, "HSE06-D3(BJ)": -0.54, "rev-vdW-DF2": -0.63, "RPBE": -0.08, "ωB97M-V": -0.46}, "agreement": "The slab's 4 methods with dispersion agree on the sign, and span 0.21 eV, or 31% of r²SCAN+rVV10's value. RPBE, without dispersion, has the same sign as r²SCAN+rVV10.", "zero_point_term_to_add_eV": {"r²SCAN+rVV10": 0.03}}, {"quantity": "reaction energy", "definition": "The energy of the products apart less that of the reactants apart. It's negative where the step releases energy. The surface after was relaxed from this path's end, and may not be in its lowest form.", "eV": {"r²SCAN+rVV10": -1.48, "CCSD(T) on a cluster": -1.5, "HSE06-D3(BJ)": -1.41, "rev-vdW-DF2": -1.43, "RPBE": -1.56, "ωB97M-V": -1.44}, "agreement": "The slab's 4 methods with dispersion agree on the sign, and span 0.07 eV, or 5% of r²SCAN+rVV10's value. RPBE, without dispersion, has the same sign as r²SCAN+rVV10.", "zero_point_term_to_add_eV": {"r²SCAN+rVV10": 0.02}}, {"quantity": "reaction energy before anything leaves", "definition": "The energy of the path's end less that of the reactants apart.", "eV": {"r²SCAN+rVV10": -2.27, "CCSD(T) on a cluster": -2.2, "HSE06-D3(BJ)": -2.19, "rev-vdW-DF2": -2.11, "RPBE": -1.61, "ωB97M-V": -2.15}, "agreement": "The slab's 4 methods with dispersion agree on the sign, and span 0.16 eV, or 7% of r²SCAN+rVV10's value. RPBE, without dispersion, has the same sign as r²SCAN+rVV10.", "zero_point_term_to_add_eV": {"r²SCAN+rVV10": 0.03}}, {"quantity": "desorption energy of what leaves", "definition": "The energy of the products apart less that of the path's end. It includes the surface's relaxation afterwards, and no barrier to it was searched for.", "eV": {"r²SCAN+rVV10": 0.78, "CCSD(T) on a cluster": 0.7, "HSE06-D3(BJ)": 0.78, "rev-vdW-DF2": 0.68, "RPBE": 0.05, "ωB97M-V": 0.7}, "agreement": "The slab's 4 methods with dispersion agree on the sign, and span 0.10 eV, or 13% of r²SCAN+rVV10's value. RPBE, without dispersion, has the same sign as r²SCAN+rVV10.", "zero_point_term_to_add_eV": {"r²SCAN+rVV10": -0.02}}], "rate_constants": {"about": "log₁₀ of rates in s⁻¹ over one saddle at one site, by harmonic transition-state theory. Each takes its method's energies, and r²SCAN+rVV10's quantum vibrations of the atoms that the zero-point terms cover, with those under 50 cm⁻¹ raised to that. The spread is that of the methods with dispersion. It isn't the whole error, since tunnelling, other paths, anharmonic motion and the other atoms' entropy are left out. None is given where a barrier is too low for the theory, or from a molecule that the method binds by under 3kT. They haven't been checked against measurements, and aren't rates of growth or etching.", "tables": [{"of": "From the gas over the saddle. It's for a free site and an ideal gas at 1 Torr, and holds while adsorbed molecules mostly desorb again. None is given where they would mostly fill the site.", "rates": [{"celsius": 25, "log10_per_second": {"r²SCAN+rVV10": -12.6, "CCSD(T) on a cluster": -18.5, "HSE06-D3(BJ)": -15.8, "rev-vdW-DF2": -13.7, "RPBE": -30.1, "ωB97M-V": -17.3}, "spread_in_decades": 5.9}, {"celsius": 250, "log10_per_second": {"r²SCAN+rVV10": -7.3, "CCSD(T) on a cluster": -10.6, "HSE06-D3(BJ)": -9.1, "rev-vdW-DF2": -7.9, "RPBE": -17.3, "ωB97M-V": -10.0}, "spread_in_decades": 3.3}, {"celsius": 600, "log10_per_second": {"r²SCAN+rVV10": -4.3, "CCSD(T) on a cluster": -6.3, "HSE06-D3(BJ)": -5.4, "rev-vdW-DF2": -4.7, "RPBE": -10.3, "ωB97M-V": -5.9}, "spread_in_decades": 2.0}]}, {"of": "From the adsorbed complex over the saddle. The molecule can desorb instead, so this doesn't rank gases by how readily they react.", "rates": [{"celsius": 25, "log10_per_second": {"r²SCAN+rVV10": -11.2, "CCSD(T) on a cluster": -12.4, "HSE06-D3(BJ)": -12.1, "rev-vdW-DF2": -11.7, "RPBE": null, "ωB97M-V": -12.4}, "spread_in_decades": 1.2}, {"celsius": 250, "log10_per_second": {"r²SCAN+rVV10": -1.5, "CCSD(T) on a cluster": -2.2, "HSE06-D3(BJ)": -2.0, "rev-vdW-DF2": -1.8, "RPBE": null, "ωB97M-V": -2.2}, "spread_in_decades": 0.7}, {"celsius": 600, "log10_per_second": {"r²SCAN+rVV10": 3.6, "CCSD(T) on a cluster": 3.2, "HSE06-D3(BJ)": 3.3, "rev-vdW-DF2": 3.4, "RPBE": null, "ωB97M-V": 3.2}, "spread_in_decades": 0.4}]}, {"of": "Backwards from the path's end over the saddle. The molecule can desorb instead, so this doesn't rank gases by how readily they react.", "rates": [{"celsius": 25, "log10_per_second": {"r²SCAN+rVV10": -38.3, "CCSD(T) on a cluster": -43.0, "HSE06-D3(BJ)": -40.1, "rev-vdW-DF2": -36.8, "RPBE": null, "ωB97M-V": -41.0}, "spread_in_decades": 6.2}, {"celsius": 250, "log10_per_second": {"r²SCAN+rVV10": -16.9, "CCSD(T) on a cluster": -19.6, "HSE06-D3(BJ)": -18.0, "rev-vdW-DF2": -16.1, "RPBE": null, "ωB97M-V": -18.5}, "spread_in_decades": 3.5}, {"celsius": 600, "log10_per_second": {"r²SCAN+rVV10": -5.6, "CCSD(T) on a cluster": -7.2, "HSE06-D3(BJ)": -6.2, "rev-vdW-DF2": -5.1, "RPBE": null, "ωB97M-V": -6.5}, "spread_in_decades": 2.1}]}]}, "notes": ["A separate search over sites and conformers found no product of this equation alone that lies more than 0.05 eV below this path's."], "states": {"about": "All of these are r²SCAN+rVV10's, unless a key names another method. An atom's number is its place in the cell, and a bonded neighbour is any atom within about 1.3 times the sum of the covalent radii, which at a saddle can be a mere contact. Energies count from the surface before the step, with any arriving gas far away. An imaginary wavenumber is from DFT's curvature along a direction that the optimiser's model gave, so its size is a lower limit. Stiff vibrations are the harmonic ones above 1300 cm⁻¹, of the atoms around the reacting bonds alone. A slab's gap and edges are those of the whole thin slab at its k-points, surface states and underside included, so they aren't the material's own. Where a molecule has no bound empty level, its LUMO is a state of its box. The dipole is the whole cell's, and is positive where its positive end is on top.", "in_order": [{"state": "the surface before the step", "is": "a minimum", "lengths_Å": {"Si85–N133": 1.73}, "stiff_vibrations_per_cm": [1535, 3418, 3527, 3625], "bonded_neighbours_Å": {"Si85": "N99 1.71, N94 1.73, N133 1.73, N79 1.73", "N133": "H139 1.01, H136 1.01, Si85 1.73"}, "bader_charges_e": {"Si85": 3.22, "N133": -1.57}, "gap_eV": {"r²SCAN+rVV10": 3.73, "HSE06-D3(BJ)": 4.21}, "band_edges_from_the_vacuum_eV": {"r²SCAN+rVV10": {"highest_filled": -4.25, "lowest_empty": -0.52}, "HSE06-D3(BJ)": {"highest_filled": -4.84, "lowest_empty": -0.63}}, "dipole_e_Å": 0.76}, {"state": "the arriving gas", "is": "a molecule of SF₄", "lengths_Å": {"F161–S160": 1.56}, "bonded_neighbours_Å": {"S160": "F161 1.56, F162 1.56, F164 1.66, F163 1.66", "F161": "S160 1.56"}, "bader_charges_e": {"S160": 2.69, "F161": -0.68}, "homo_lumo_gap_eV": {"r²SCAN+rVV10": 5.69, "HSE06-D3(BJ)": 7.04}}, {"state": "the adsorbed complex", "is": "a minimum off the path, the lowest that was found with the gas whole, which may lie at another site", "energy_eV": -0.67, "lengths_Å": {"F161–S160": 1.61, "S160–N133": 2.32, "F162–N133": 2.56}, "stiff_vibrations_per_cm": [1587, 3408, 3432, 3558], "bonded_neighbours_Å": {"N133": "H136 1.01, H139 1.02, Si85 1.77", "S160": "F162 1.58, F161 1.61, F164 1.70, F163 1.74", "F161": "S160 1.61", "F162": "S160 1.58"}, "bader_charges_e": {"N133": -1.44, "S160": 2.44, "F161": -0.68, "F162": -0.7, "sum over the atoms from the gas": -0.26}, "gap_eV": {"r²SCAN+rVV10": 3.29, "HSE06-D3(BJ)": 4.28}, "dipole_e_Å": 0.04}, {"state": "the path's start", "is": "a minimum", "energy_eV": -0.62, "lengths_Å": {"Si85–F161": 3.33, "N133–S160": 2.29, "F161–S160": 1.58, "Si85–N133": 1.77}}, {"state": "the saddle", "is": "a saddle", "energy_eV": 0.69, "lengths_Å": {"Si85–F161": 2.0, "N133–S160": 1.78, "F161–S160": 2.22, "Si85–N133": 1.86}, "angles_deg": {"S160–F161–Si85": 97, "N133–Si85–F161": 73, "F161–S160–N133": 69, "Si85–N133–S160": 121}, "imaginary_wavenumber_per_cm": 185, "stiff_vibrations_per_cm": [1317, 1575, 2499, 3105, 3537], "bonded_neighbours_Å": {"Si85": "N99 1.69, N94 1.71, N79 1.84, N133 1.86, F161 2.00", "N133": "H136 1.04, H139 1.07, S160 1.78, Si85 1.86", "S160": "F162 1.61, F164 1.67, F163 1.67, N133 1.78", "F161": "Si85 2.00"}, "bader_charges_e": {"Si85": 3.22, "N133": -1.4, "S160": 2.21, "F161": -0.78}, "gap_eV": {"r²SCAN+rVV10": 2.46, "HSE06-D3(BJ)": 3.5}, "dipole_e_Å": 0.18}, {"state": "the path's end", "is": "a minimum", "energy_eV": -2.27, "lengths_Å": {"Si85–F161": 1.6, "N133–S160": 1.59, "F161–S160": 3.58, "Si85–N133": 4.49}, "stiff_vibrations_per_cm": [1630, 2947, 3192, 3402], "bonded_neighbours_Å": {"Si85": "F161 1.60, N99 1.70, N94 1.71, N79 1.72", "N133": "H136 1.03, H139 1.04, S160 1.59", "S160": "N133 1.59, F162 1.60, F163 1.73, F164 1.73", "F161": "Si85 1.60"}, "bader_charges_e": {"Si85": 3.26, "N133": -1.49, "S160": 2.42, "F161": -0.89}, "gap_eV": {"r²SCAN+rVV10": 4.09, "HSE06-D3(BJ)": 4.75}, "dipole_e_Å": 0.04}, {"state": "the surface after the step", "is": "a minimum", "lengths_Å": {"Si85–F161": 1.61}, "stiff_vibrations_per_cm": [3404], "bonded_neighbours_Å": {"Si85": "F161 1.61, N99 1.70, N94 1.71, N79 1.72", "F161": "Si85 1.61"}, "bader_charges_e": {"Si85": 3.26, "F161": -0.89}, "gap_eV": {"r²SCAN+rVV10": 3.89, "HSE06-D3(BJ)": 4.37}, "band_edges_from_the_vacuum_eV": {"r²SCAN+rVV10": {"highest_filled": -4.42, "lowest_empty": -0.54}, "HSE06-D3(BJ)": {"highest_filled": -5.02, "lowest_empty": -0.65}}, "dipole_e_Å": 0.61}, {"state": "the leaving gas", "is": "a molecule of NH₂SF₃", "lengths_Å": {"N133–S160": 1.61}, "stiff_vibrations_per_cm": [1541, 3546, 3694], "bonded_neighbours_Å": {"N133": "H136 1.01, H139 1.01, S160 1.61", "S160": "F162 1.60, F163 1.70, F164 1.71, N133 1.61"}, "bader_charges_e": {"N133": -1.36, "S160": 2.46}, "homo_lumo_gap_eV": {"r²SCAN+rVV10": 6.29, "HSE06-D3(BJ)": 7.47}}]}, "structures": {"about": "Positions in Å of the reacting groups and the atoms that hold them, with the vacuum along +z. The minima and saddles are r²SCAN+rVV10's. The slab is periodic in its plane, so two bonded atoms may be printed a cell apart.", "the path's start": "N79 1.96 1.38 11.55; Si85 1.54 2.24 12.99; N94 2.20 3.80 13.15; N99 -0.15 2.40 12.95; N133 1.97 1.34 14.46; H136 2.98 1.28 14.57; H139 1.64 0.38 14.38; S160 1.46 1.85 16.64; F161 0.14 2.44 16.00; F162 0.95 2.22 18.12; F163 2.09 3.45 16.46; F164 0.64 0.37 16.72", "the saddle": "N79 1.94 1.39 11.63; Si85 1.47 2.27 13.18; N94 2.21 3.81 13.14; N99 -0.20 2.35 12.92; N133 2.46 1.12 14.26; H136 3.44 1.35 14.00; H139 2.22 0.12 13.93; S160 2.30 1.16 16.03; F161 0.89 2.59 15.06; F162 1.51 1.86 17.25; F163 3.26 2.52 15.99; F164 0.94 0.22 15.81", "the path's end": "N79 1.98 1.40 11.53; Si85 1.54 2.24 12.96; N94 2.19 3.81 13.16; N99 -0.15 2.40 12.94; N133 4.42 -0.12 15.46; H136 5.21 0.45 15.14; H139 4.29 -1.07 15.05; S160 3.94 0.11 16.96; F161 2.01 1.40 14.24; F162 2.58 0.94 16.91; F163 4.77 1.62 16.94; F164 2.97 -1.32 16.80"}, "run_times": ["search for the step's paths with the learned potential PET-MAD and D3(BJ) (164 atoms): 4,558 s on 16 vCPUs (Intel Xeon).", "starts for a second search with the learned potential PET-MAD and D3(BJ) (164 atoms): 430 s on 8 vCPUs (Intel Xeon).", "searches for saddles and their ends with a learned potential, and not DFT (164 atoms): 96 s on one shared H100.", "single points on a second search's paths with the learned potential PET-MAD and D3(BJ) (164 atoms): 669 s on 4 vCPUs (AMD EPYC).", "r²SCAN+rVV10 relaxation, with the learned potential PET-MAD choosing the steps, 8 runs (157 to 164 atoms): 33 to 101 s each on 16 vCPUs (AMD EPYC).", "r²SCAN+rVV10 single point, with a search for lower electronic states, 11 runs (157 to 164 atoms): 47 to 100 s each on 16 vCPUs (AMD EPYC, Intel Xeon).", "r²SCAN+rVV10 relaxation of a molecule in the DFT code, with the learned potential PET-MAD choosing the steps, 3 runs (5 to 7 atoms): 26 to 59 s each on 8 vCPUs (AMD EPYC).", "r²SCAN+rVV10 single point of a molecule in the DFT code, with a search for lower electronic states, 3 runs (5 to 7 atoms): 23 to 24 s each on 8 vCPUs (AMD EPYC).", "r²SCAN+rVV10 search for saddles and their ends in the DFT code, with the learned potential PET-MAD choosing the steps (164 atoms): 1,185 s on 16 vCPUs (AMD EPYC).", "search for the lowest product with the learned potential PET-MAD and D3(BJ) (164 atoms): 452 s on 16 vCPUs (AMD EPYC).", "first guesses at the step's saddles with the learned potential PET-MAD and D3(BJ) (164 atoms): 488 s on 16 vCPUs (AMD EPYC).", "relaxations with a learned potential, and not DFT (157 atoms): 26 s on one shared H100.", "checks of the proposed structures with the learned potential PET-MAD and D3(BJ) (164 atoms): 74 s on 8 vCPUs (AMD EPYC).", "rev-vdW-DF2 single point of a molecule in the DFT code, with a search for lower electronic states, 2 runs (5 to 7 atoms): 13 to 17 s each on 8 vCPUs (AMD EPYC).", "RPBE single point of a molecule in the DFT code, with a search for lower electronic states, 2 runs (5 to 7 atoms): 8 to 11 s each on 8 vCPUs (AMD EPYC).", "HSE06-D3(BJ) single point of a molecule in the DFT code, with a search for lower electronic states, 2 runs (5 to 7 atoms): 17 to 22 s each on 8 vCPUs (AMD EPYC).", "ωB97M-V single point of a molecule in the DFT code, with a search for lower electronic states, 2 runs (5 to 7 atoms): 55 to 68 s each on 8 vCPUs (AMD EPYC).", "rev-vdW-DF2 single point, with a search for lower electronic states (159 atoms): 31 s on 16 vCPUs (AMD EPYC).", "RPBE single point, with a search for lower electronic states (159 atoms): 23 s on 16 vCPUs (AMD EPYC).", "HSE06-D3(BJ) single point, with a search for lower electronic states (159 atoms): 17 s on one H200.", "ωB97M-V single point, with a search for lower electronic states (159 atoms): 26 s on one H200.", "rev-vdW-DF2 single points on 4 structures in the DFT code, with a search for lower electronic states (164 atoms): 139 s on 16 vCPUs (AMD EPYC).", "RPBE single points on 4 structures in the DFT code, with a search for lower electronic states (164 atoms): 94 s on 16 vCPUs (AMD EPYC).", "HSE06-D3(BJ) single points on 4 structures in the DFT code, with a search for lower electronic states (164 atoms): 86 s on one H200.", "ωB97M-V single points on 4 structures in the DFT code, with a search for lower electronic states (164 atoms): 113 s on one H200.", "r²SCAN+rVV10 force constants by finite differences in the DFT code, 5 runs (157 to 164 atoms): 236 to 555 s each on 16 vCPUs (AMD EPYC).", "r²SCAN+rVV10 force constants by finite differences in the DFT code, 2 runs (5 to 7 atoms): 89 to 118 s each on 8 vCPUs (AMD EPYC).", "single points of a molecule or a capped cluster in HSE06-D3(BJ), ωB97M-V, r²SCAN+rVV10, in a triple-zeta basis, in the DFT code, 7 runs (5 to 18 atoms): 4 to 12 s each on 8 vCPUs (AMD EPYC).", "CCSD(T) of a molecule or a capped cluster in a triple-zeta basis, with MP2 in a quadruple-zeta one, in the DFT code, 4 runs (5 to 13 atoms): 11 to 41 s each on 8 vCPUs (AMD EPYC).", "CCSD(T) of a molecule or a capped cluster in a triple-zeta basis, with MP2 in a quadruple-zeta one, in the DFT code, 3 runs (18 atoms): 30 to 39 s each on 32 vCPUs (AMD EPYC)."]}